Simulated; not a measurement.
{"film": "amorphous Zr₂Al₂O₇", "guest": "Ag", "method": "Plane-wave PAW DFT in our DFT code, at Γ, in fixed periodic cells with one added atom of the guest. Many starts were proposed by a learned potential, and r²SCAN found every structure here, with a cutoff of 330 eV, coarse grids and a held total spin. Energies are single points at those structures, with a free spin and the program's search for lower electronic states, in r²SCAN, r²SCAN+rVV10 and PBEsol at 570 eV, and in HSE06 and DD-PBE0 at 510 eV. (The cutoffs are smooth, and the program's warnings quote their upper ends, 10% higher.) Another method may prefer another site, spin or path than r²SCAN's. DD-PBE0 is PBE0 with 1/ε∞ of exact exchange, here 0.26. A full shell with a wide gap was tested for a magnetic state only in r²SCAN. There is no spin–orbit coupling, and no thermal or zero-point term. A cell's highest filled and lowest empty Kohn–Sham levels are given where they lie at the guest, shifted for its images, which can put them outside the gap.", "cells": "The film is modelled by 6 periodic cells, with no surface, which were chosen from 8 for a low energy and a wide gap. First the learned potential PET-MAD-S 1.6 quenched them from the melt at a median rate of about 60 K/ps, with springs to keep hot anions from pairing. r²SCAN, in an earlier build of our DFT code, then aged each by keeping whichever of over 100 local disturbances lowered it, and r²SCAN+rVV10 relaxed it to zero stress. This record uses 2 of them.", "check_against_measurements": "We found no measured energy of solution or charge level to check these against. Ten ions' bonds in silica, two silicate glasses and As₂Se₃ were a mean of 3.7% from those in X-ray absorption, and mostly too long, which missed our mark of 3%. The measured ions have compensating charges nearby, which these lack, and six are in a glass of another composition.", "known_errors": "Cells scatter by a median 0.14 eV, and in 10 trials another seed's first search moved the stablest energy by a mean of 0.15 eV (each about 6% of a typical one), and at worst by 0.65 eV. In cells four times as large, 9 energies at charge +1 moved by a mean of 0.02 eV (about 1%), 16 at +2 by 0.10 eV (2%), and 10 at higher charges by 0.25 eV (5%), and at worst by 0.53 eV. About a tenth of charged sites have a potential that is centred away from the guest, and can be further off. VASP's r²SCAN, at the same structures, differed from 21 energies of solution by a mean of 0.04 eV (1.5%). A search twice as hard found a site over 0.1 eV lower for 16 of 81 charges, and ended that much higher for 3. Real films have rarer and deeper sites, and other defects, than a few small cells do, and their density may differ.", "film_alone": {"atoms_in_a_cell": {"Al": 20, "O": 70, "Zr": 20}, "density_g_per_cm3": 4.74, "r²SCAN_permittivity_at_Γ_as_a_median_of_three_cells": {"static": 15.85, "optical": 3.91}, "gap_at_Γ_eV": {"r²SCAN": 4.27, "r²SCAN+rVV10": 4.26, "PBEsol": 3.74, "HSE06": 5.4, "DD-PBE0": 6.26}}, "definitions": "An energy of solution is that of moving one atom from its own crystal (fcc Ag, relaxed in each semilocal method on a dense mesh), or from the vacuum, to the lowest site found in a cell. Any electrons go to or from the middle of that method's gap. A real contact sets another Fermi level, and each eV higher adds the charge × 1 eV, so a negative energy needn't mean that the metal dissolves. A charge is the whole cell's, and needn't be the guest's oxidation state. Its images are corrected by Kumagai and Oba's scheme. Charges from −1 to +2 were tried. A learned potential relaxed over 100 starts in a cell, in its voids and its bonds, and at each charge r²SCAN relaxed the lowest few and some others. In cell 1 r²SCAN also started from low sites found there for Ru, In and W. In cell 2 r²SCAN also started from low sites found there for Sn, K and Mo. The guest replaces no atom, so a slow reaction with the film could end lower. A charge has values only if r²SCAN leaves no loose electron, hole or spin in the film in at least half of the cells, though the film's own bonds may take up or give a pair of electrons. A level under 0 or over the gap lies in a band. Two of the film's atoms count as bonded up to 0.33 Å over their covalent radii's sum, unless both are Si, Ge, B or P and they share two or more N, O or C neighbours. A bond is listed as broken or made only if their distance also changes by over 0.5 Å, and a metal's contacts with metals, Si or Ge aren't listed.", "stablest_charge_at_mid-gap": {"r²SCAN": "+1", "r²SCAN+rVV10": "+1", "PBEsol": "+1", "HSE06": "+1", "DD-PBE0": "+1"}, "its_mean_energy_of_solution_eV": {"from_its_crystal": {"r²SCAN": 1.65, "r²SCAN+rVV10": 1.51, "PBEsol": 1.72}, "from_the_free_atom": {"r²SCAN": -1.22, "r²SCAN+rVV10": -1.66, "PBEsol": -1.37, "HSE06": -0.93, "DD-PBE0": -0.99}}, "references'_moments_μB": {"the_free_atom": 1.0}, "mean_charge_levels_over_the_valence_edge_eV": {"r²SCAN": {"+2/+1": 0.45, "+1/−1": 3.38}, "r²SCAN+rVV10": {"+2/+1": 0.49, "+1/−1": 3.35}, "PBEsol": {"+2/+1": 0.42, "+1/−1": 2.93}, "HSE06": {"+2/+1": 0.93, "+1/−1": 4.3}, "DD-PBE0": {"+2/+1": 1.35, "+1/−1": 4.77}}, "methods_agree_on": {"the_stablest_charge": true, "the_sign_from_its_crystal": true, "the_sign_from_the_free_atom": true}, "by_charge": {"−1": {"mean_from_its_crystal_eV": {"r²SCAN": 4.15, "r²SCAN+rVV10": 3.95, "PBEsol": 3.85}, "mean_from_the_free_atom_eV": {"r²SCAN": 1.28, "r²SCAN+rVV10": 0.78, "PBEsol": 0.76, "HSE06": 2.28, "DD-PBE0": 2.28}, "r²SCAN_lowest_sites": {"cell 1": {"from_its_crystal_eV": 4.27, "charge_correction_in_that_eV": 0.16, "film's_bonds_changed": {"broken": {"Al–O": 2, "Zr–O": 6}, "made": {"Al–O": 2, "Zr–O": 8}}, "neighbours_Å": "O 2.38, O 2.45, O 2.54, Al 2.62, Zr 2.78, Zr 2.87", "guest's_Bader_charge_e": -0.29, "cell's_moment_μB": 0, "highest_filled_level": {"over_the_film's_valence_edge_eV": 2.63, "share_on_the_guest": 0.31}, "atoms_within_3.6_Å_of_the_guest_xyz": "O 1.10 -1.23 1.71; O 0.10 -1.82 -1.64; O 2.50 0.40 -0.10; Al 2.06 0.23 1.59; Zr -1.17 2.24 -1.15; Al -0.93 -0.59 -2.62; Zr -2.28 -0.58 1.65; O -2.88 0.61 0.04; O 1.08 1.53 2.29; O -1.24 -2.31 1.60; O 0.74 2.31 -1.97; Zr -1.33 -2.81 -0.48; O -1.23 2.83 0.77; Al 1.80 -1.47 -2.18; O -2.42 -1.40 -1.77; O 0.89 -0.16 -3.26; O -1.89 1.00 -2.69; O -2.00 1.22 2.64"}, "cell 2": {"from_its_crystal_eV": 4.03, "charge_correction_in_that_eV": 0.09, "film's_bonds_changed": {"broken": {"Al–O": 1, "Zr–O": 3}, "made": {"Al–O": 2, "Zr–O": 3}}, "neighbours_Å": "O 2.19, O 2.27, O 2.33, O 2.35", "guest's_Bader_charge_e": 0.64, "cell's_moment_μB": 0, "atoms_within_3.6_Å_of_the_guest_xyz": "O 1.26 -1.78 0.26; O 0.25 2.04 -0.96; O -1.18 1.44 1.41; O -2.16 -0.93 -0.05; Zr 0.91 -2.04 -1.82; O -0.53 0.56 -2.86; Al -0.48 2.87 0.63; O 2.03 -0.34 -2.16; O -0.62 -1.12 2.75; O 2.17 -0.26 2.25; O 2.93 1.41 0.16; Zr -2.19 0.26 2.52; Al 1.19 1.09 -2.98; O 1.29 2.97 1.07; Al 2.89 -1.42 1.19; Al -3.51 0.17 -0.28; O -0.93 -1.98 -2.78; Al 2.03 2.84 -0.63; O -2.95 1.36 -1.47"}}}, "0": {"mean_from_its_crystal_eV": {"r²SCAN": 2.95, "r²SCAN+rVV10": 2.75, "PBEsol": 2.81}, "mean_from_the_free_atom_eV": {"r²SCAN": 0.08, "r²SCAN+rVV10": -0.42, "PBEsol": -0.28, "HSE06": 0.82, "DD-PBE0": 0.79}, "r²SCAN_lowest_sites": {"cell 1": {"from_its_crystal_eV": 3.32, "film's_bonds_changed": {"broken": {"Al–O": 7, "Zr–O": 11}, "made": {"Al–O": 15, "Zr–O": 14}}, "neighbours_Å": "O 2.32, O 2.47, O 2.53, O 2.57, Zr 2.92", "guest's_Bader_charge_e": 0.38, "cell's_moment_μB": 1.0, "guest's_Hirshfeld_moment_μB": 0.25, "highest_filled_level": {"over_the_film's_valence_edge_eV": 3.02, "share_on_the_guest": 0.29}, "atoms_within_3.6_Å_of_the_guest_xyz": "O 1.45 -1.12 -1.42; O -1.98 -1.47 0.08; O -0.73 1.46 -1.93; O -1.95 1.55 0.65; O 0.59 -2.36 1.23; Zr 2.09 1.61 1.25; Al 1.57 -2.50 -0.27; O 0.56 2.94 0.19; Al -2.38 1.62 -1.12; O 0.37 1.82 2.55; Zr -1.50 -2.11 1.91; Al -0.78 2.85 1.52; O 3.33 0.65 -0.42; O 2.62 -0.22 2.20; O -0.17 -0.97 3.29; O 0.21 -3.24 -1.22; Al -0.16 3.19 -1.65"}, "cell 2": {"from_its_crystal_eV": 2.58, "film's_bonds_changed": {"broken": {"Al–O": 1, "Zr–O": 3}, "made": {"Al–O": 2, "Zr–O": 3}}, "neighbours_Å": "O 2.21, O 2.26, O 2.31, O 2.34", "guest's_Bader_charge_e": 0.65, "cell's_moment_μB": 1.0, "atoms_within_3.6_Å_of_the_guest_xyz": "O 1.29 -1.76 0.32; O 0.32 2.06 -0.89; O -2.11 -0.92 0.00; O -1.09 1.44 1.50; Zr 1.02 -2.06 -1.77; O -0.43 0.62 -2.82; Al -0.41 2.87 0.73; O 2.13 -0.35 -2.10; O -0.52 -1.11 2.83; O 2.26 -0.26 2.36; O 2.97 1.39 0.26; Al 1.30 1.11 -2.89; Zr -2.11 0.27 2.63; Al 2.87 -1.38 1.20; O -0.82 -1.95 -2.70; Al -3.45 0.21 -0.19; O 1.36 2.98 1.16; O -2.88 1.37 -1.40; Zr -1.34 2.46 -2.20; Al 2.10 2.84 -0.53"}}}, "+1": {"mean_from_its_crystal_eV": {"r²SCAN": 1.65, "r²SCAN+rVV10": 1.51, "PBEsol": 1.72}, "mean_from_the_free_atom_eV": {"r²SCAN": -1.22, "r²SCAN+rVV10": -1.66, "PBEsol": -1.37, "HSE06": -0.93, "DD-PBE0": -0.99}, "r²SCAN_lowest_sites": {"cell 1": {"from_its_crystal_eV": 2.16, "charge_correction_in_that_eV": 0.03, "film's_bonds_changed": {"broken": {"Zr–O": 5}, "made": {"Zr–O": 4}}, "neighbours_Å": "O 2.29, O 2.36, O 2.48, O 2.50, O 2.55, Al 2.65, O 2.70", "guest's_Bader_charge_e": 0.61, "cell's_moment_μB": 0, "highest_filled_level": {"over_the_film's_valence_edge_eV": 0.08, "share_on_the_guest": 0.41}, "atoms_within_3.6_Å_of_the_guest_xyz": "O -0.84 2.12 0.29; O 0.18 -1.86 -1.44; O -2.45 -0.38 0.10; O 1.32 0.82 1.96; O 1.30 -1.85 1.19; Al 2.31 -0.46 1.23; O 2.64 -0.26 -0.51; O 1.08 1.94 -1.98; Zr -0.90 2.28 -1.73; Al -0.60 -0.91 -2.83; O -1.68 0.79 2.48; Zr -2.07 -1.20 1.98; Al 2.12 -1.58 -1.85; O -1.49 0.69 -2.85; O 1.28 -0.45 -3.09; O -1.16 -2.90 1.33; Zr -2.86 1.64 0.89; O -0.36 -1.27 3.33"}, "cell 2": {"from_its_crystal_eV": 1.15, "film's_bonds_changed": {"broken": {"Al–O": 10, "Zr–O": 9}, "made": {"Al–O": 8, "Zr–O": 12}}, "neighbours_Å": "O 2.30, O 2.41, O 2.52, O 2.54, O 2.64, O 2.65", "guest's_Bader_charge_e": 0.65, "cell's_moment_μB": 0, "highest_filled_level": {"over_the_film's_valence_edge_eV": 0.27, "share_on_the_guest": 0.41}, "atoms_within_3.6_Å_of_the_guest_xyz": "O -0.22 1.77 1.45; O 1.04 -0.55 -2.10; O -1.81 -0.21 1.74; O -1.40 -1.61 -1.38; O 1.05 2.19 -1.03; O 0.93 -2.47 0.21; O -2.43 0.92 -1.00; Al 1.20 1.38 2.38; Zr -1.97 2.16 0.71; Al -0.35 -2.86 -0.91; Zr 2.45 -1.72 -1.10; O 2.52 1.48 1.27; Al -2.89 -0.76 -1.23; O 2.97 -1.22 0.81; Al -0.82 -0.59 3.21; O 1.00 -0.16 3.22; Zr 1.84 1.26 -2.76; O -0.09 -2.28 2.78"}}}, "+2": {"mean_from_its_crystal_eV": {"r²SCAN": 3.34, "r²SCAN+rVV10": 3.15, "PBEsol": 3.16}, "mean_from_the_free_atom_eV": {"r²SCAN": 0.46, "r²SCAN+rVV10": -0.02, "PBEsol": 0.08, "HSE06": 0.84, "DD-PBE0": 0.79}, "r²SCAN_lowest_sites": {"cell 1": {"from_its_crystal_eV": 3.92, "charge_correction_in_that_eV": 0.31, "film's_bonds_changed": {"broken": {"Al–O": 1, "Zr–O": 2}, "made": {"Al–O": 1, "Zr–O": 2}}, "neighbours_Å": "O 2.06, O 2.12, O 2.14, O 2.17, Al 2.54", "guest's_Bader_charge_e": 0.9, "cell's_moment_μB": 1.0, "guest's_Hirshfeld_moment_μB": 0.41, "highest_filled_level": {"over_the_film's_valence_edge_eV": 0.19, "share_on_the_guest": 0.34}, "lowest_empty_level": {"over_the_film's_valence_edge_eV": 1.15, "share_on_the_guest": 0.41}, "atoms_within_3.6_Å_of_the_guest_xyz": "O -1.73 1.10 0.17; O 0.14 0.93 -1.90; O 1.73 -1.24 -0.22; O 0.49 -0.02 2.12; Al 1.36 -1.50 1.54; O 0.40 2.68 0.84; O 2.44 1.42 -0.56; Zr -1.87 1.31 -1.98; O 0.01 -2.62 1.59; Al 1.01 1.80 2.27; Zr 0.95 2.82 -1.26; O -0.61 -2.90 -1.31; O 0.36 -1.41 -3.00; Zr -2.02 -1.97 1.95; Al 1.17 -2.65 -1.85; O -3.17 -1.39 0.28"}, "cell 2": {"from_its_crystal_eV": 2.75, "charge_correction_in_that_eV": 0.26, "film's_bonds_changed": {"broken": {"Zr–O": 3}, "made": {"Al–O": 1, "Zr–O": 3}}, "neighbours_Å": "O 2.10, O 2.10, O 2.22, O 2.27, O 2.46", "guest's_Bader_charge_e": 0.94, "cell's_moment_μB": 1.0, "guest's_Hirshfeld_moment_μB": 0.4, "highest_filled_level": {"over_the_film's_valence_edge_eV": -0.03, "share_on_the_guest": 0.32}, "lowest_empty_level": {"over_the_film's_valence_edge_eV": 0.9, "share_on_the_guest": 0.4}, "atoms_within_3.6_Å_of_the_guest_xyz": "O 0.81 1.86 -0.51; O -1.72 -1.20 0.16; O -0.63 1.14 1.80; O 0.01 0.26 -2.26; O 1.53 -1.84 0.55; Al 0.02 2.66 1.14; O -2.50 1.15 -1.13; Al -3.05 -0.01 0.08; Zr 1.45 -2.24 -1.52; Zr -0.92 2.28 -1.89; Al 1.70 0.93 -2.52; O 2.59 -0.55 -1.81; O -0.38 -2.21 -2.43; O -0.09 -1.32 3.14; Zr -1.71 0.01 3.05; O 3.32 1.18 0.62"}}}}, "doubts": ["Some of these results are doubtful; see the notes after them."], "notes_on_the_results": {"doubts": ["At charge −1 in cell 2, in r²SCAN, r²SCAN+rVV10, PBEsol, HSE06 and DD-PBE0, an electron lies in the film, away from the guest.", "At charge 0 in cell 2, in r²SCAN, r²SCAN+rVV10, PBEsol, HSE06 and DD-PBE0, an electron lies in the film, away from the guest."]}, "run_times": ["the guest's starting places, by geometry alone, 2 runs: 5 s each on 4 vCPUs (AMD EPYC 9755).", "relaxations with a learned potential, and not DFT, 16 runs (111 atoms): 4 to 18 s each on one shared H100.", "relaxations at each charge, in r²SCAN at the searches' cutoff, in our DFT code, 2 runs (111 atoms): 66 to 105 s each on one H100.", "relaxations at each charge, in r²SCAN at the searches' cutoff, in our DFT code, 10 runs (111 atoms): 179 to 567 s each on 4 vCPUs (AMD EPYC 9755).", "relaxations of the film with the guest taken out, in r²SCAN at the searches' cutoff, in our DFT code, 4 runs (110 atoms): 184 to 431 s each on 4 vCPUs (AMD EPYC 9755).", "single points in r²SCAN, with the search for lower states, in our DFT code, 4 runs (110 atoms): 185 to 312 s each on 8 vCPUs (AMD EPYC 9755).", "single points in r²SCAN, then r²SCAN+rVV10, then PBEsol, with the search for lower states, in our DFT code, 10 runs (110 to 111 atoms): 90 to 319 s each on 8 vCPUs (AMD EPYC, AMD EPYC 9755).", "single points in HSE06, then DD-PBE0, with the search for lower states, in our DFT code, 2 runs (110 atoms): 14 to 20 s each on one H200.", "single points in HSE06, then DD-PBE0, with the search for lower states, in our DFT code, 8 runs (111 atoms): 16 to 45 s each on one H100.", "the free atom in r²SCAN, in our DFT code (1 atoms): 19 s on 8 vCPUs (AMD EPYC).", "the free atom in r²SCAN+rVV10, in our DFT code (1 atoms): 20 s on 8 vCPUs (AMD EPYC).", "the free atom in PBEsol, in our DFT code (1 atoms): 10 s on 8 vCPUs (AMD EPYC).", "the free atom in HSE06, in our DFT code (1 atoms): 25 s on 8 vCPUs (AMD EPYC).", "the free atom in DD-PBE0, in our DFT code (1 atoms): 44 s on 8 vCPUs (Intel Xeon 6975P-C).", "the guest's own crystal, relaxed in r²SCAN, in our DFT code (1 atoms): 9 s on 8 vCPUs (AMD EPYC).", "the guest's own crystal, relaxed in r²SCAN+rVV10, in our DFT code (1 atoms): 10 s on 8 vCPUs (AMD EPYC).", "the guest's own crystal, relaxed in PBEsol, in our DFT code (1 atoms): 7 s on 8 vCPUs (AMD EPYC)."]}